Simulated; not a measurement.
{"formula": "Pb8O3(B2O5)(BO3)2", "space_group": "Aea2", "property": "Bader charges", "method": {"name": "r²SCAN, with Bader's analysis of the density", "program": "our DFT code", "known_error": "In our tests on over 100 crystals, our DFT code's and VASP's mean charges of an element differed by 0.01 e in the median, and by about 0.3 e at most, in perchlorates, where our DFT code's match a calculation with all the electrons."}, "notes": ["Sites are numbered by element in the order of the structure's list, and are given only where an element's atoms differ by 0.05 e or more.", "A Bader charge is not an oxidation state: in a salt it's usually smaller, and in an alloy it also counts how the atoms share the space.", "Our own script averages the atoms' charges, and gives any maximum of the density on a bond between two like atoms of a non-metal or metalloid to those atoms.", "The values leave out spin–orbit coupling.", "The remaining notes are on the crystal's structure and ground state.", "The gap in r²SCAN is typically 20 to 30% too narrow, by our tests.", "With spin–orbit coupling a gap in r²SCAN is usually too narrow, so it needn't be nearer the real one than the gap without."], "caution": "The crystal's structure or ground state is in some doubt; see the notes after the results.", "values": {"mean_charges_e": {"Pb": 1.35, "B": 2.39, "O": -1.45}, "charges_of_unlike_sites_e": {"Pb1": 1.27, "Pb2": 1.39, "Pb3": 1.39, "Pb4": 1.34, "O1": -1.66, "O2": -1.24, "O3": -1.5, "O4": -1.53, "O5": -1.21, "O6": -1.48, "O7": -1.49, "O8": -1.52}, "mean_basin_volumes_Å3": {"Pb": 25.5, "B": 1.6, "O": 15.4}}, "structure": {"cell": {"a": 15.504, "b": 10.908, "c": 10.054}, "sites": [["Pb", "8b", 0.0809, 0.1235, 0], ["Pb", "8b", 0.1178, 0.4528, 0.1994], ["Pb", "8b", 0.124, 0.3038, 0.6953], ["Pb", "8b", 0.1987, 0.1266, 0.3659], ["B", "8b", 0.0093, 0.1129, 0.4587], ["B", "8b", 0.2449, 0.3769, 0.9601], ["O", "4a", 0, 0, 0.3936], ["O", "4a", 0, 0, 0.8788], ["O", "8b", 0.0284, 0.2889, 0.8986], ["O", "8b", 0.0563, 0.12, 0.5729], ["O", "8b", 0.1598, 0.1275, 0.8084], ["O", "8b", 0.2331, 0.4855, 0.0287], ["O", "8b", 0.2389, 0.2685, 0.5265], ["O", "8b", 0.2421, 0.3791, 0.823]], "relaxed_in": "r²SCAN", "starting_structure": "a measured one from the Crystallography Open Database"}, "ground_state": {"method": "r²SCAN", "program": "our DFT code", "energy_above_hull_meV_per_atom": 0, "magnetic_order": "none"}, "notes_on_the_results": {"notes": ["The remaining notes are on the crystal's structure and ground state.", "The ground state's band edges weren't searched for again with spin–orbit coupling, so its gap with that may be too wide."]}, "run_times": {"this_property": ["Our DFT code, r²SCAN single point with Bader charges (52 atoms, 48 k-points): 70 s on 16 vCPUs (AMD EPYC)."]}}